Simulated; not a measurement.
{"formula": "Mg2Rh5AlSi2", "space_group": "P4/mbm", "property": "orbital make-up of the electronic states", "method": {"name": "r²SCAN, with Löwdin's projections of the states", "program": "our DFT code", "known_error": "In our tests on 61 crystals, our DFT code and VASP agreed within 0.05 eV on a centre and 1 point on a share nine times in ten, but another choice of orbitals often changes a share by 10 to 60% of itself, and typically moves a centre by 0.1 eV, or by 0.3 for an early metal's d and 0.7 for a metal's p."}, "notes": ["Our DFT code projects the states on free atoms' orbitals, made orthogonal by Löwdin's method, and our own script averages over energy, so counts and shares are approximate.", "A shell's centre is the mean energy of the middle 80% of its filled states, over all its element's atoms, and its marks are the means around their 10% and 90% points. Its count includes its share of the bonds, so a formally empty shell has one too.", "Energies are from the Fermi level, and states are counted down to −12 eV, or −17 for Al 3p and Si 3p. A shell may have gaps between its marks, so its centre is a mean and needn't be a level. Weight in a distant band can pull a mark far out, and the centre too.", "Densities of states are of both spins, and are converged to about 5%, except beside narrow peaks and in dips. Those at the Fermi level are averaged over about 0.1 eV, so beside a steep edge they take in its tail.", "The rest of the states lies in shells that aren't named, such as most elements' outer s, or in no orbital, as between the atoms. Most metals' empty p shells aren't projected on, so their neighbours' counts and shares take in part of that weight."], "values": {"filled_shells": {"Rh 4d": {"electrons_per_atom": 8.6, "centre_eV": -3.07, "lower_mark_eV": -5.5, "upper_mark_eV": -1.3}, "Al 3p": {"electrons_per_atom": 2.2, "centre_eV": -3.73, "lower_mark_eV": -6.6, "upper_mark_eV": -1.1}, "Si 3p": {"electrons_per_atom": 2.8, "centre_eV": -4.94, "lower_mark_eV": -6.9, "upper_mark_eV": -1.6}}, "states_at_the_fermi_level_per_eV_per_atom": 0.24, "mean_states_per_eV_per_atom_in_ranges_from_the_fermi_level": {"−1.5 to 0 eV": 0.49, "−0.3 to 0 eV": 0.29, "0 to 0.3 eV": 0.28, "0 to 1.5 eV": 0.37}, "shares_at_the_fermi_level_percent": {"Rh 4d": 61, "Si 3p": 14, "Al 3p": 7, "the rest": 18}, "states_at_the_fermi_level_per_eV_per_atom_of_its_element": {"Rh 4d": 0.3, "Al 3p": 0.17, "Si 3p": 0.17}}, "structure": {"cell": {"a": 9.592, "c": 3.153}, "sites": [["Mg", "4g", 0.1711, 0.6711, 0], ["Rh", "2c", 0, 0.5, 0.5], ["Rh", "8j", 0.0729, 0.2024, 0.5], ["Al", "2a", 0, 0, 0], ["Si", "4g", 0.3702, 0.8702, 0]], "relaxed_in": "r²SCAN", "starting_structure": "a calculated one from the Alexandria database"}, "ground_state": {"method": "r²SCAN", "program": "our DFT code", "energy_above_hull_meV_per_atom": 46, "magnetic_order": "none"}, "notes_on_the_results": {"notes": ["Within 1.5 eV of the Fermi level the density of states, per eV and atom and averaged over about 0.1 eV, is highest (1.07) at −1.40 eV. Within 1.5 eV of the Fermi level it is lowest (0.20) at −0.40 eV."]}, "run_times": {"this_property": ["Our DFT code, r²SCAN single point with density of states (20 atoms, 176 k-points, 1,029-point k-mesh for the density of states): 29 s on 16 vCPUs (AMD EPYC)."]}}